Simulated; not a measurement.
{"formula": "Ca3SbBO3", "space_group": "P6_3/mmc", "property": "infrared spectrum", "method": {"name": "r²SCAN, from the harmonic vibrations at Γ and the Born charges", "program": "dft", "known_error": "In our tests of r²SCAN on 200 measured infrared and Raman lines of 41 crystals, half of the frequencies were within 1.6% and nine in ten within 7%, soft ones worst, but no intensity was compared with a measurement."}, "notes": ["Only a few kinds of bond are examined in naming a mode's motion, so it may also stretch others.", "The lines are at their harmonic, transverse frequencies. Stability away from Γ wasn't calculated. Intensities are areas, averaged over directions and for a mole of the formula as it's written. A relative one has the largest as 100, and is null where symmetry forbids the line. Brackets give the direction of the field that is absorbed. Only the main shares of the kinetic energy are given.", "The values leave out spin–orbit coupling.", "The remaining notes are on the crystal's structure and ground state.", "The gap in r²SCAN is typically 20 to 30% too narrow, by our tests.", "With spin–orbit coupling a gap in r²SCAN is usually too narrow, so it needn't be nearer the real one than the gap without."], "structure": {"cell": {"a": 5.132, "c": 12.781}, "sites": [["Ca", "2b", 0, 0, 0.25], ["Ca", "4f", "1/3", "2/3", 0.6135], ["Sb", "2a", 0, 0, 0], ["B", "2c", "1/3", "2/3", 0.25], ["O", "6h", 0.4879, 0.9758, 0.25]], "relaxed_in": "r²SCAN", "starting_structure": "a calculated one, made by putting other elements into a structure from the Materials Project or the Crystallography Open Database and relaxing it with the learned potential PET-OMat"}, "values": {"infrared_active_lines": 9, "strongest_line_cm-1": 1273, "its_intensity_km_per_mol": 2975, "total_intensity_km_per_mol": 5984, "highest_polar_longitudinal_frequency_cm-1": 1313, "lines": [{"frequency_cm-1": 75, "symmetry": "E2u", "relative_intensity": null, "raman_active": false, "kinetic_energy": "Sb 92%"}, {"frequency_cm-1": 80, "symmetry": "B1u", "relative_intensity": null, "raman_active": false, "kinetic_energy": "O 100%", "motion": "turns BO₃ groups"}, {"frequency_cm-1": 80, "symmetry": "A2g", "relative_intensity": null, "raman_active": false, "kinetic_energy": "O 100%", "motion": "turns BO₃ groups"}, {"frequency_cm-1": 80, "symmetry": "E2g", "relative_intensity": null, "raman_active": true, "kinetic_energy": "Ca 67%, O 27%"}, {"frequency_cm-1": 110, "symmetry": "E1u (⊥ c)", "relative_intensity": 7, "raman_active": false, "kinetic_energy": "Sb 58%, Ca 30%"}, {"frequency_cm-1": 126, "symmetry": "B1g", "relative_intensity": null, "raman_active": false, "kinetic_energy": "Ca 58%, O 34%"}, {"frequency_cm-1": 127, "symmetry": "B2u", "relative_intensity": null, "raman_active": false, "kinetic_energy": "Sb 96%"}, {"frequency_cm-1": 148, "symmetry": "A2u (∥ c)", "relative_intensity": 3, "raman_active": false, "kinetic_energy": "Sb 53%, Ca 37%"}, {"frequency_cm-1": 176, "symmetry": "E2u", "relative_intensity": null, "raman_active": false, "kinetic_energy": "Ca 87%"}, {"frequency_cm-1": 178, "symmetry": "E2g", "relative_intensity": null, "raman_active": true, "kinetic_energy": "Ca 71%, O 25%"}, {"frequency_cm-1": 178, "symmetry": "E1u (⊥ c)", "relative_intensity": 13, "raman_active": false, "kinetic_energy": "Ca 71%, O 25%"}, {"frequency_cm-1": 179, "symmetry": "E1g", "relative_intensity": null, "raman_active": true, "kinetic_energy": "Ca 95%"}, {"frequency_cm-1": 213, "symmetry": "A2u (∥ c)", "relative_intensity": 3, "raman_active": false, "kinetic_energy": "Ca 94%"}, {"frequency_cm-1": 215, "symmetry": "B1g", "relative_intensity": null, "raman_active": false, "kinetic_energy": "Ca 100%"}, {"frequency_cm-1": 237, "symmetry": "E1u (⊥ c)", "relative_intensity": 36, "raman_active": false, "kinetic_energy": "Ca 59%, O 36%"}, {"frequency_cm-1": 242, "symmetry": "E2g", "relative_intensity": null, "raman_active": true, "kinetic_energy": "Ca 61%, O 34%"}, {"frequency_cm-1": 245, "symmetry": "E2u", "relative_intensity": null, "raman_active": false, "kinetic_energy": "O 95%", "motion": "turns BO₃ groups"}, {"frequency_cm-1": 249, "symmetry": "E1g", "relative_intensity": null, "raman_active": true, "kinetic_energy": "O 95%", "motion": "turns BO₃ groups"}, {"frequency_cm-1": 262, "symmetry": "B2u", "relative_intensity": null, "raman_active": false, "kinetic_energy": "Ca 96%"}, {"frequency_cm-1": 273, "symmetry": "A1g", "relative_intensity": null, "raman_active": true, "kinetic_energy": "Ca 100%"}, {"frequency_cm-1": 280, "symmetry": "A2u (∥ c)", "relative_intensity": 23, "raman_active": false, "kinetic_energy": "O 53%, Ca 29%, B 18%", "motion": "shifts BO₃ groups"}, {"frequency_cm-1": 367, "symmetry": "B1g", "relative_intensity": null, "raman_active": false, "kinetic_energy": "Ca 41%, O 36%, B 23%", "motion": "shifts BO₃ groups"}, {"frequency_cm-1": 593, "symmetry": "E1u (⊥ c)", "relative_intensity": 2, "raman_active": false, "kinetic_energy": "O 89%", "motion": "bends BO₃ groups"}, {"frequency_cm-1": 595, "symmetry": "E2g", "relative_intensity": null, "raman_active": true, "kinetic_energy": "O 89%", "motion": "bends BO₃ groups"}, {"frequency_cm-1": 722, "symmetry": "A2u (∥ c)", "relative_intensity": 13, "raman_active": false, "kinetic_energy": "B 76%, O 24%", "motion": "bends BO₃ groups"}, {"frequency_cm-1": 747, "symmetry": "B1g", "relative_intensity": null, "raman_active": false, "kinetic_energy": "B 69%, O 30%", "motion": "bends BO₃ groups"}, {"frequency_cm-1": 975, "symmetry": "B2u", "relative_intensity": null, "raman_active": false, "kinetic_energy": "O 100%", "motion": "stretches B–O symmetrically"}, {"frequency_cm-1": 975, "symmetry": "A1g", "relative_intensity": null, "raman_active": true, "kinetic_energy": "O 100%", "motion": "stretches B–O symmetrically"}, {"frequency_cm-1": 1273, "symmetry": "E1u (⊥ c)", "relative_intensity": 100, "raman_active": false, "kinetic_energy": "B 75%, O 25%", "motion": "stretches B–O antisymmetrically"}, {"frequency_cm-1": 1274, "symmetry": "E2g", "relative_intensity": null, "raman_active": true, "kinetic_energy": "B 75%, O 25%", "motion": "stretches B–O antisymmetrically"}]}, "ground_state": {"method": "r²SCAN", "program": "dft", "energy_above_hull_meV_per_atom": 0, "magnetic_order": "none"}, "notes_on_the_results": {"notes": ["By symmetry, the optical modes are 2A1g + 2E1g + 5E2g, seen in Raman spectra alone; 4A2u + 5E1u, seen in infrared spectra alone; and A2g + 4B1g + B1u + 3B2u + 3E2u, seen in neither.", "The Born charges, as means over directions and each element's atoms, are 2.33 for Ca, −2.51 for Sb, 2.31 for B and −2.27 for O. A line's dipole needn't follow from the mean Born charges, since their principal values run from 0.78 to 3.08 for B."]}, "run_times": {"this_property": ["r²SCAN DFPT Γ-point phonons, permittivity and Born charges with their ground state (16 atoms, 81 k-points, further k-points of its own for the field's response): 46 s on 16 vCPUs (AMD EPYC)."]}}